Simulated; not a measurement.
{"material": "amorphous SiO₂/largely crystalline HfO₂ with an oxide layer of Mg, at 3.6×10¹⁴ cations/cm²", "family": "thinner and thicker dipole layers between amorphous silica and largely crystalline hafnia", "design": {"dopant": "Mg", "codopant": null, "share": 50, "cations": 4}, "added_cations_1e14_per_cm2": {"Mg": 3.63}, "method": "Learned potentials made this structure. NEP89 quenched the two films, and PET-MAD relaxed them, and then, with every mass set to 25 u, melted the middle of the stack at 5000 K, held it at 3200 K for 4.5 ps, cooled it to 1400 K in 9 ps and then to 100 K, and relaxed it. r²SCAN at 500 eV (PAW, Γ point, dipole correction) then relaxed it for up to 12 steps, towards 0.12 eV/Å. Atoms tagged 0 stayed where the potentials put them, and those tagged 2 moved as one body. The undoped stacks' and crystalline oxides' values were calculated beforehand in the DFT code, with the same PAW files. A threshold shift is the vacuum step of a blank, which is the same stack with a layer of HfO₂, less this stack's. The blank's layer has as many cations as this one. What HSE06 adds to the blank is taken from a blank with eight. No cell was tested for whether bonds still join the silica to the hafnia.", "check_against_measurements": "At this dose the method failed its check. With La, Al and Y, mean shifts from the blank were 0.165 V off, where predicting no shift gives 0.166, though the three came out in the measured order. From the stack with no layer, which wasn't the check's zero, they were 0.05 V off. The measured values were interpolated or scaled from other doses, and the other elements and quantities are unchecked at this one. Measured with Mg alone, in other stacks: −0.2 V (Ritzenthaler et al., ICICDT 2015) and −0.5 V (Sato et al., VLSI Symposium 2008), both at unknown doses.", "limits": "There is no silicon channel, gate metal or fixed charge, and the layer was put at the interface by hand. The potentials have no explicit long-range electrostatics. PET-MAD's energies favour large dipoles more than r²SCAN's do, so it probably exaggerates differences between layers. The slab's free faces can set its gap. The melt's height is fixed by an assumed volume for each oxide, which the added thickness mostly repeats.", "note": "This is one small glass. Its step scatters from glass to glass by 0.6 to 1.2 V, depending on the layer, so only the mean of many is a prediction. A state's shares are as the DFT code divides it among the atoms, and another division would give other shares.", "zero_of_the_shifts": "The blank only adds HfO₂ to HfO₂, which should shift nothing, yet its vacuum step lies 0.21 ± 0.05 V from that of the stack with no layer, for an unknown cause. So the zero of these shifts is unsure by about that much, and those from the blank were mostly more negative than the measured ones.", "threshold_shift_of_all_cells_V": {"mean": -0.235, "standard_error": 0.078, "cells": 127, "mean_from_the_stack_with_no_layer": -0.021}, "r2SCAN": {"vacuum_step_hafnia_less_silica_eV": -1.67, "slab_gap_eV": 4.09, "highest_filled_state_shares": {"O": 0.94, "Si": 0.04, "Hf": 0.0, "Mg": 0.02}, "lowest_empty_state_shares": {"O": 0.4, "Si": 0.0, "Hf": 0.6, "Mg": 0.0}, "threshold_shift_V": 0.282, "largest_force_left_eV_per_angstrom": 0.078, "dopants": {"Mg": {"effective_coordination_number": 4.49, "oxygen_bond_angstrom": 2.061, "share_of_its_oxygens_on_Si": 0.22, "share_of_its_oxygens_on_Hf": 0.89}}, "Si_O_Si_bridges": 44, "oxygens_on_one_Si": 8, "O_O_bonds": 0}, "structure_from_the_learned_potentials": {"cell_angstrom": [10.5, 10.5, 27.0], "elements": "O O Si O Si O O O O O Si Si O O O O O O O Si O O Si O O O O O Si O O O O Si O Si O Si O O Si O O O Si O O O Si O Si Si Si Si Si O O O O O O O O O Si Si Si Si O Si O Si O O O Hf O O O O O O O Hf Hf O O O O O Hf Hf O O O O O O Hf Hf O O Hf O Hf O O Hf Hf O Hf Hf O O Hf O Hf O O Hf O O O O O O Hf O Hf O O Hf O O O Hf O Hf Hf O O Hf Hf O Mg O Mg O Mg O Mg O", "tags": "11101100100001111100010011001010101110101001101101000000001100000111111121221212111222211121221111211111122112211222122221212222112211121122211211111111", "positions_angstrom": [[0.802, 2.862, 14.441], [10.191, 3.909, 9.165], [2.082, 0.585, 9.502], [2.556, 7.418, 8.709], [2.206, 2.978, 13.59], [7.314, 2.467, 13.299], [2.048, 0.667, 7.882], [3.734, 3.728, 5.949], [1.592, 9.592, 9.806], [0.396, 8.59, 7.665], [4.088, 7.032, 8.359], [5.14, 9.681, 6.83], [4.251, 5.845, 7.272], [2.354, 1.622, 12.703], [4.912, 1.793, 12.46], [7.463, 6.514, 10.467], [0.184, 7.559, 10.086], [0.379, 6.1, 12.129], [7.866, 5.01, 7.56], [4.957, 4.532, 6.633], [5.914, 10.472, 8.032], [8.284, 0.014, 9.11], [1.022, 4.642, 8.523], [4.654, 8.32, 7.569], [6.751, 1.401, 10.754], [6.671, 8.992, 10.3], [7.579, 8.41, 7.861], [7.849, 2.363, 8.299], [10.452, 2.795, 10.322], [9.134, 9.117, 5.788], [0.321, 3.596, 11.666], [1.551, 3.405, 7.611], [7.089, 4.046, 9.959], [1.189, 8.236, 9.013], [6.668, 10.429, 13.027], [10.434, 7.656, 11.721], [5.913, 7.693, 12.175], [7.139, 3.821, 8.379], [2.39, 4.351, 12.695], [9.204, 5.132, 5.417], [1.314, 4.907, 11.574], [6.347, 9.361, 5.755], [3.873, 10.435, 6.157], [1.802, 5.011, 9.954], [7.34, 7.899, 11.284], [7.524, 7.031, 5.674], [8.818, 8.085, 11.923], [1.123, 1.775, 9.961], [2.306, 0.413, 6.299], [3.425, 0.758, 10.426], [7.704, 5.474, 6.011], [7.001, 9.549, 8.855], [0.225, 5.644, 5.804], [2.143, 3.384, 6.069], [7.676, 8.526, 6.235], [5.615, 3.677, 7.85], [6.231, 4.824, 5.605], [2.024, 1.841, 5.565], [4.835, 6.71, 9.764], [9.151, 1.954, 10.649], [0.423, 7.21, 5.348], [0.58, 5.734, 7.398], [1.295, 9.807, 5.633], [1.266, 4.502, 5.24], [0.193, 8.676, 6.073], [4.812, 6.587, 11.416], [7.16, 5.086, 11.157], [7.969, 1.478, 9.679], [8.335, 4.745, 12.171], [6.502, 1.383, 12.365], [5.633, 5.189, 11.819], [3.63, 0.843, 12.053], [9.077, 6.999, 19.925], [5.212, 10.396, 15.75], [7.327, 9.752, 21.699], [5.58, 8.463, 21.319], [3.5, 8.51, 17.511], [2.082, 4.479, 19.736], [2.011, 6.022, 16.178], [3.831, 2.069, 21.758], [5.796, 2.65, 15.981], [3.751, 3.133, 17.515], [0.834, 8.567, 12.648], [9.084, 3.22, 21.324], [0.329, 0.635, 20.225], [5.585, 4.471, 19.739], [0.333, 2.069, 21.752], [3.926, 7.904, 14.647], [8.899, 2.92, 15.799], [3.924, 0.483, 18.042], [9.078, 8.464, 21.318], [9.197, 9.634, 17.536], [3.824, 9.753, 21.693], [7.328, 7.311, 21.746], [8.766, 7.84, 16.78], [0.303, 0.463, 18.11], [3.932, 5.645, 18.142], [5.844, 7.714, 16.971], [7.329, 5.88, 20.219], [4.012, 1.701, 16.182], [3.845, 9.896, 12.77], [0.41, 3.259, 17.449], [7.268, 6.565, 15.92], [7.275, 10.499, 17.897], [0.172, 6.763, 16.491], [3.826, 7.313, 21.745], [3.829, 4.508, 21.691], [2.08, 9.931, 17.634], [0.211, 1.831, 16.117], [0.325, 9.754, 21.69], [3.828, 5.882, 20.219], [5.433, 9.509, 17.605], [7.346, 5.556, 17.872], [7.333, 2.067, 21.76], [3.83, 0.635, 20.231], [0.331, 4.51, 21.687], [3.882, 6.836, 16.398], [5.583, 9.722, 19.741], [2.08, 7.002, 19.921], [5.584, 3.217, 21.326], [2.082, 1.749, 19.937], [7.121, 4.945, 14.544], [5.579, 6.995, 19.929], [0.101, 5.758, 18.119], [2.077, 9.725, 19.735], [9.081, 4.474, 19.736], [2.082, 3.221, 21.321], [5.582, 1.746, 19.944], [5.515, 9.11, 14.004], [7.387, 3.025, 17.953], [9.08, 1.75, 19.94], [7.331, 0.632, 20.232], [0.652, 8.668, 16.996], [9.267, 5.487, 15.749], [6.971, 7.96, 14.596], [2.078, 8.465, 21.315], [9.19, 0.436, 16.066], [5.579, 4.138, 17.627], [0.328, 5.884, 20.214], [7.334, 4.508, 21.694], [9.073, 9.725, 19.739], [8.996, 4.185, 17.572], [8.583, 3.896, 13.931], [0.33, 7.314, 21.741], [5.385, 3.945, 14.415], [2.077, 0.822, 16.107], [2.162, 4.415, 17.747], [5.253, 5.358, 15.962], [7.472, 1.621, 16.484], [3.367, 6.807, 11.968], [2.678, 8.261, 13.028], [3.5, 3.005, 14.627]]}, "structure_after_r2SCAN": {"cell_angstrom": [10.5, 10.5, 27.0], "elements": "O O Si O Si O O O O O Si Si O O O O O O O Si O O Si O O O O O Si O O O O Si O Si O Si O O Si O O O Si O O O Si O Si Si Si Si Si O O O O O O O O O Si Si Si Si O Si O Si O O O Hf O O O O O O O Hf Hf O O O O O Hf Hf O O O O O O Hf Hf O O Hf O Hf O O Hf Hf O Hf Hf O O Hf O Hf O O Hf O O O O O O Hf O Hf O O Hf O O O Hf O Hf Hf O O Hf Hf O Mg O Mg O Mg O Mg O", "tags": "11101100100001111100010011001010101110101001101101000000001100000111111121221212111222211121221111211111122112211222122221212222112211121122211211111111", "positions_angstrom": [[0.592, 2.875, 14.27], [10.174, 3.916, 9.138], [2.037, 0.594, 9.485], [2.556, 7.418, 8.709], [2.025, 3.003, 13.473], [7.276, 2.473, 13.149], [2.048, 0.667, 7.882], [3.734, 3.728, 5.949], [1.622, 9.581, 9.817], [0.396, 8.59, 7.665], [4.088, 7.032, 8.359], [5.14, 9.681, 6.83], [4.251, 5.845, 7.272], [2.247, 1.667, 12.573], [4.843, 1.87, 12.421], [7.377, 6.518, 10.404], [0.14, 7.576, 10.053], [0.304, 6.127, 12.092], [7.866, 5.01, 7.56], [4.957, 4.532, 6.633], [5.914, 10.472, 8.032], [8.284, 0.007, 9.137], [1.022, 4.642, 8.523], [4.654, 8.32, 7.569], [6.65, 1.392, 10.664], [6.608, 9.002, 10.281], [7.579, 8.41, 7.861], [7.849, 2.363, 8.299], [10.386, 2.796, 10.297], [9.134, 9.117, 5.788], [0.288, 3.622, 11.616], [1.551, 3.405, 7.611], [7.048, 4.033, 9.956], [1.189, 8.236, 9.013], [6.564, 10.441, 12.921], [10.346, 7.674, 11.674], [5.806, 7.682, 12.096], [7.139, 3.821, 8.379], [2.317, 4.402, 12.654], [9.204, 5.132, 5.417], [1.259, 4.955, 11.528], [6.347, 9.361, 5.755], [3.873, 10.435, 6.157], [1.783, 5.047, 9.935], [7.256, 7.886, 11.24], [7.524, 7.031, 5.674], [8.73, 8.07, 11.878], [0.995, 1.716, 9.93], [2.306, 0.413, 6.299], [3.394, 0.869, 10.346], [7.704, 5.474, 6.011], [7.001, 9.549, 8.855], [0.225, 5.644, 5.804], [2.143, 3.384, 6.069], [7.676, 8.526, 6.235], [5.615, 3.677, 7.85], [6.231, 4.824, 5.605], [2.024, 1.841, 5.565], [4.83, 6.669, 9.736], [9.062, 2.009, 10.67], [0.423, 7.21, 5.348], [0.58, 5.734, 7.398], [1.295, 9.807, 5.633], [1.266, 4.502, 5.24], [0.193, 8.676, 6.073], [4.731, 6.564, 11.369], [7.097, 5.102, 11.121], [7.929, 1.477, 9.67], [8.304, 4.82, 12.11], [6.429, 1.401, 12.275], [5.564, 5.175, 11.796], [3.562, 0.928, 11.967], [8.865, 6.954, 19.648], [5.053, 10.384, 15.548], [7.115, 9.707, 21.422], [5.368, 8.418, 21.042], [3.301, 8.464, 17.245], [1.87, 4.434, 19.458], [1.824, 5.969, 15.896], [3.619, 2.024, 21.48], [5.597, 2.605, 15.747], [3.578, 3.075, 17.334], [0.718, 8.605, 12.603], [8.871, 3.176, 21.046], [0.117, 0.59, 19.948], [5.373, 4.426, 19.461], [0.121, 2.024, 21.475], [3.781, 7.929, 14.441], [8.72, 2.833, 15.637], [3.711, 0.427, 17.794], [8.866, 8.419, 21.04], [8.997, 9.565, 17.255], [3.612, 9.708, 21.416], [7.116, 7.267, 21.468], [8.595, 7.751, 16.535], [0.094, 0.422, 17.825], [3.717, 5.609, 17.87], [5.646, 7.658, 16.731], [7.117, 5.835, 19.942], [3.82, 1.662, 15.987], [3.759, 9.959, 12.629], [0.222, 3.191, 17.235], [7.075, 6.52, 15.685], [7.079, 10.448, 17.64], [-0.009, 6.711, 16.212], [3.614, 7.269, 21.468], [3.617, 4.464, 21.414], [1.878, 9.869, 17.364], [0.015, 1.748, 15.916], [0.113, 9.71, 21.412], [3.615, 5.837, 19.942], [5.228, 9.445, 17.363], [7.152, 5.515, 17.611], [7.121, 2.022, 21.483], [3.618, 0.59, 19.954], [0.119, 4.465, 21.409], [3.68, 6.786, 16.128], [5.371, 9.677, 19.463], [1.868, 6.957, 19.644], [5.371, 3.172, 21.048], [1.87, 1.704, 19.66], [6.969, 4.865, 14.396], [5.367, 6.951, 19.652], [-0.092, 5.718, 17.843], [1.864, 9.68, 19.458], [8.869, 4.429, 19.458], [1.87, 3.176, 21.044], [5.37, 1.701, 19.667], [5.391, 9.118, 13.858], [7.178, 2.984, 17.713], [8.868, 1.705, 19.662], [7.119, 0.588, 19.955], [0.451, 8.612, 16.746], [9.13, 5.391, 15.475], [6.862, 7.965, 14.414], [1.866, 8.421, 21.037], [9.001, 0.344, 15.786], [5.388, 4.096, 17.357], [0.116, 5.839, 19.936], [7.122, 4.463, 21.416], [8.861, 9.68, 19.462], [8.807, 4.126, 17.333], [8.532, 3.914, 13.831], [0.118, 7.269, 21.464], [5.225, 3.882, 14.151], [1.891, 0.764, 15.849], [1.976, 4.364, 17.478], [5.038, 5.316, 15.688], [7.26, 1.559, 16.229], [3.269, 6.81, 11.86], [2.58, 8.328, 12.845], [3.28, 3.008, 14.53]]}, "run_times": ["melt and quench of 2 cells with the learned potential PET-MAD, 64 runs (152 atoms): 2,771 to 5,399 s each on 4 vCPUs (AMD EPYC, Intel Xeon).", "r²SCAN relaxation, 128 runs (152 atoms): 72 to 537 s each on 16 vCPUs (AMD EPYC, Intel Xeon).", "HSE06 single point, 4 runs (152 atoms): 340 to 747 s each on 16 vCPUs (AMD EPYC, Intel Xeon)."]}